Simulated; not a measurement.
{"formula": "SrF2", "space_group": "Fm-3m", "property": "the optical frequencies, with the atoms that move in each", "method": {"name": "lattice dynamics at Γ, starting from the crystal as relaxed in r²SCANh", "program": "our DFT code", "run_in": "r²SCANh", "as_run": ["Our DFT code calculated the vibrations at Γ by perturbation theory in r²SCANh, for the relaxed crystal."], "in_general": "The harmonic frequencies at the zone centre of the primitive cell are calculated in the ground state's own method and magnetic order, for a metal or an insulator. They leave out the longitudinal shift, anharmonicity and the rest of the zone, so they can't show that a crystal is stable. Against 15 or more crystals' measurements, r²SCAN's and HSE06's highest frequency was typically 2 or 3% off, more if soft. Our DFT code gives the force constants, or VASP the forces on displaced atoms, from which our own scripts take them. The scripts impose the crystal's symmetry and the acoustic sum rule, and find the modes."}, "notes": ["Our DFT code calculated the vibrations at Γ by perturbation theory in r²SCANh, for the relaxed crystal."], "structure": {"cell": {"a": 5.781}, "sites": [["Sr", "4a", 0, 0, 0], ["F", "8c", 0.25, 0.25, 0.25]], "relaxed_in": "r²SCANh", "starting_structure": "a measured one from the Crystallography Open Database"}, "values": {"lowest_optical_vibration_at_Γ_in_cm⁻¹": 223, "highest_vibration_at_Γ_without_the_longitudinal_shift_in_cm⁻¹": 290}, "notes_on_the_results": {"notes": ["Optical vibrations at Γ in cm⁻¹, each with the element that has the largest share of its kinetic energy: 223 (×3, 70% F), 290 (×3, 100% F). In a polar crystal these are the transverse frequencies.", "Each element's frequency in cm⁻¹, if one of its atoms moved in every primitive cell, all in step, with the other atoms held, as a root mean square over sites and directions: Sr 123 and F 244. The root mean square of all the frequencies at Γ, with the three acoustic ones as zero, is 211 cm⁻¹."]}, "run_times": {"this_calculation": ["Our DFT code, r²SCANh DFPT Γ-point phonons with their ground state (3 atoms, 6×6×6 k-mesh): 25 s on 16 vCPUs (Intel Xeon)."]}}